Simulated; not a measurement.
{"formula": "Mg6AlO8", "space_group": "Fm-3m", "property": "magnetic ordering temperature, exchange couplings and magnons", "method": {"name": "r²SCAN linear response, with a classical Monte Carlo", "program": "The DFT code and UppASD 6.0.2"}, "notes": ["These values belong to the calculated collinear order, which may well not be the real one, and another order would have others.", "The spins are turned slightly, with all the electrons free to relax, and the energy is mapped on E = −Σ J e·e over pairs of unit vectors, so a positive J favours parallel spins.", "The Curie–Weiss temperature is much rougher than an ordering temperature, and can have the wrong sign where couplings compete.", "A coupling's neighbours are the number of such pairs that an atom of its first site has, on average.", "An element's sites are numbered as they come in the structure.", "The remaining notes are on the crystal's structure and ground state.", "r²SCAN can give a metal moments that are too large, or that the real one lacks, and can choose the wrong order."], "caution": "Some of these results are doubtful; see the notes after them.", "structure": {"cell": {"a": 8.354}, "sites": [["Mg", "24d", 0, 0.25, 0.25], ["Al", "4a", 0, 0, 0], ["O", "8c", 0.25, 0.25, 0.25], ["O", "24e", 0.2283, 0, 0]], "relaxed_in": "r²SCAN", "starting_structure": "a calculated one from the Alexandria database"}, "values": {"curie_temperature_K": 70, "mean_field_temperature_K": 97, "curie_weiss_temperature_K": 96, "model_keeps_the_order": true, "magnon_bandwidth_meV": 646, "mean_spins_with_what_they_induce_μB": {"O1": 0.06, "O2": 0.13}, "chief_couplings": [{"pair": "O2–O2", "distance_Å": 2.7, "neighbours": 4, "J_meV": 4.33}, {"pair": "O2–O2", "distance_Å": 3.21, "neighbours": 4, "J_meV": 1.55}, {"pair": "O2–O2", "distance_Å": 3.81, "neighbours": 1, "J_meV": -1.92}, {"pair": "O2–O2", "distance_Å": 4.19, "neighbours": 4, "J_meV": -0.43}, {"pair": "O1–O2", "distance_Å": 2.96, "neighbours": 12, "J_meV": 1.29}, {"pair": "O1–O2", "distance_Å": 4.97, "neighbours": 12, "J_meV": 0.42}, {"pair": "O1–O1", "distance_Å": 4.18, "neighbours": 6, "J_meV": -0.25}, {"pair": "O1–O1", "distance_Å": 7.23, "neighbours": 4, "J_meV": 0.36}, {"pair": "O1–O1", "distance_Å": 7.23, "neighbours": 4, "J_meV": 0.05}]}, "ground_state": {"method": "r²SCAN", "program": "dft", "energy_above_hull_meV_per_atom": 111, "magnetic_order": "ferromagnetic", "kind_of_order_is_decided_in_this_method": false}, "notes_on_the_results": {"notes": ["No d or f shell in it has a moment of over 0.25 μB, so the model takes the atoms with the largest moments for its spins. Such moments needn't act as rigid spins, so its temperatures may be far off.", "An oxide or a halide without a gap is often a false metal, whose couplings can be far from the real crystal's.", "In this calculation it is a metal.", "All of one atom's couplings add up to: O1 +17.4, O2 +27.0 meV. The model fades them out between 12 and 24 Å, and each sum is of the faded ones, though the chief couplings are given whole.", "In the model this order is stable against every small turn, so no spiral, canting or other order lies lower.", "Moments this small change their size as they turn, which the model leaves out, so the temperatures may be wrong by a factor of two or more.", "The magnons are from linear spin-wave theory without anisotropy, and the stiffness D of ħω = Dq² is 449 meV Å². That is an exchange stiffness A of 1.1 pJ/m. But the long waves depend too much on distant couplings for that to be given as a value. The higher magnons would be broadened by the electrons' spin flips. The model holds these small moments at a fixed size, so its magnons may be far off.", "The response is on a k-mesh of 729 points, with a smearing of 0.1 eV.", "A metal's distant couplings converge slowly. In our test on 142 metals of up to 16 atoms, by the force theorem, a k-mesh 1.5 times as fine, with the couplings faded out by 36 Å, changed the mean-field temperature by a median 1%. It changed those stiffnesses and magnon speeds that we would give as values by a median 3%, and one in ten by over 14%, and it reversed the order's stability against small turns in 9 of the metals.", "The remaining notes are on the crystal's structure and ground state.", "The magnetic order is undecided, since the lowest states are too close to rank with confidence.", "The ground state's Fermi level lies about 0.2 eV below a gap of about 6.0 eV, with 1 hole between them for every 15 atoms. The crystal's carriers and moments are those of holes in its anions' p bands. A functional without exact exchange spreads such holes too far, and so can a hybrid on the same symmetric structure. A real crystal would probably trap them, on single anions or in bonds between two, and not be a magnetic metal."]}, "run_times": {"this_property": ["r²SCAN single point (15 atoms, 5×5×5 k-mesh, spin-polarised, light settings): 6 s on 4 vCPUs (AMD EPYC).", "r²SCAN single point with exchange couplings (15 atoms, 9×9×9 k-mesh, spin-polarised): 15 min on 4 vCPUs (Intel Xeon).", "UppASD, classical Heisenberg Monte Carlo temperature scan with the model's ground state and spin waves (8 spins and 12,552 couplings per cell, supercells of some thousands of spins): 6.4 min on 4 vCPUs (AMD EPYC).", "Together these used 87 vCPU-minutes."]}}